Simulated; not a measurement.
{"formula": "Yb3B5O12", "space_group": "Pmna", "property": "relaxed structure and formation energy", "method": {"name": "r²SCAN", "program": "our DFT code", "known_error": "On oxides and halides in our tests, it missed measured formation enthalpies by 0.07 eV per atom and volumes by 1% on average. Its competing phases and elements may have used any of our builds. Put on one zero, their energies agreed within 0.13 meV per atom in nine of ten, but about one magnetic run in fifty ended in another state."}, "notes": ["A learned potential took the relaxation's first steps, and DFT finished it. No distortion of lower symmetry was looked for, except any that an order of spins or orbitals brings, so the crystal may be unstable against one.", "The values with spin–orbit coupling rest on a further run, with no atom moved and the spins started along c. All the others leave it out. In our tests on six compounds, our DFT code and VASP differed by 0.01 eV per atom on average in the coupling's effect on the formation energy.", "The hull is built from a list of measured and predicted phases of these elements, in the same method. Most of those were relaxed by a learned potential and then loosely by DFT, which in a few left the potential's cell as it was.", "A label such as Yb1 counts that element's sites, in the structure's order.", "The measured crystal that matches it was made under high pressure, and may be only metastable at normal pressure.", "The formation energy is relative to fcc Yb, α-rhombohedral B and O₂ molecules.", "Our list of phases has no other structure of this formula, so none was compared.", "r²SCAN binds trivalent Yb too weakly, by about 0.6 eV for each Yb atom beyond its usual error, and divalent YbCl₂ by 0.4, in our tests against measurement. It also puts Yb's filled 4f levels too high, which narrows the gap of a compound of divalent Yb or closes it.", "Beside the open 4f shell of trivalent Ce, Eu or Yb, the gap in r²SCAN usually opens at the 4f levels, and was 4 to 8 times too narrow in our tests on five oxides.", "With spin–orbit coupling a gap in r²SCAN is usually too narrow, so it needn't be nearer the real one than the gap without.", "r²SCAN can choose the wrong magnetic order, or give one to a crystal that really has none."], "caution": "Some of these results are doubtful; see the notes after them.", "structure": {"cell": {"a": 12.74, "b": 4.601, "c": 12.449}, "sites": [["Yb", "4e", 0.1321, 0, 0], ["Yb", "8i", 0.1358, 0.0017, 0.308], ["B", "4f", 0.3379, 0.5, 0], ["B", "4h", 0, 0.4562, 0.3739], ["B", "4h", 0, 0.4619, 0.1504], ["B", "8i", 0.2019, 0.4696, 0.8487], ["O", "4g", 0.25, 0.6555, 0.25], ["O", "4h", 0, 0.2398, 0.0718], ["O", "4h", 0, 0.2415, 0.6392], ["O", "4h", 0, 0.3051, 0.2626], ["O", "8i", 0.0957, 0.3351, 0.4265], ["O", "8i", 0.0948, 0.3437, 0.8546], ["O", "8i", 0.2047, 0.2209, 0.1512], ["O", "8i", 0.2335, 0.3112, 0.5647]], "relaxed_in": "r²SCAN", "before_relaxation": {"source": "a calculated one from the Materials Project", "space_group": "Pmna", "cell": {"a": 12.73, "b": 4.799, "c": 12.594}, "sites": [["Yb", "4e", 0.139, 0, 0], ["Yb", "8i", 0.138, 0.0037, 0.305], ["B", "4f", 0.3382, 0.5, 0], ["B", "4h", 0, 0.4527, 0.3757], ["B", "4h", 0, 0.475, 0.1589], ["B", "8i", 0.2031, 0.4718, 0.8481], ["O", "4g", 0.25, 0.6513, 0.25], ["O", "4h", 0, 0.255, 0.0796], ["O", "4h", 0, 0.2561, 0.6375], ["O", "4h", 0, 0.3248, 0.264], ["O", "8i", 0.0941, 0.3318, 0.4298], ["O", "8i", 0.0949, 0.3449, 0.8547], ["O", "8i", 0.2033, 0.2324, 0.15], ["O", "8i", 0.2319, 0.3244, 0.5666]]}}, "values": {"formation_energy_eV_per_atom": -2.999, "energy_above_hull_meV_per_atom": 0, "cohesive_energy_eV_per_atom": 6.55, "band_gap_eV": 0.71, "gap_is_direct": false, "least_direct_gap_eV": 0.72, "density_g_per_cm3": 6.97, "volume_Å3_per_atom": 9.12, "magnetic_order": "ferromagnetic", "kind_of_order_is_decided_in_this_method": false, "net_moment_μB_per_formula_unit": 3.0, "formation_energy_with_spin_orbit_eV_per_atom": -3.017, "band_gap_with_spin_orbit_eV": 0.56, "dimensions_of_bonding": 3, "is_polar": false, "nearest_neighbours_Å": {"B–O": 1.4, "Yb–O": 2.16}, "neighbours": {"Yb1 and Yb2": "8 O at 2.16 to 2.63 Å [more O from 3.42 Å]", "B1, B2, B3 and B4": "4 O at 1.40 to 1.57 Å", "O1, O4 and O8": "2 B at 1.49 to 1.57 Å (115 to 135° apart) and 2 Yb at 2.27 to 2.48 Å", "O2 and O3": "1 B at 1.40 to 1.42 Å and 2 Yb at 2.16 to 2.20 Å", "O5": "2 B at 1.46 and 1.49 Å (124° apart) and 1 Yb at 2.19 Å", "O6": "2 B at 1.48 and 1.50 Å (120° apart) and 2 Yb at 2.45 and 2.63 Å", "O7": "1 B at 1.42 Å and 3 Yb (1 at 2.32, 1 at 2.33 and 1 at 2.37 Å)"}, "shortest_distances_of_other_pairs_Å": {"Yb–B": 2.84, "Yb–Yb": 3.25}, "lowest_mixture_of_other_formulas": [{"formula": "YbBO3", "space_group": "C2/c", "share_of_atoms": 0.75, "formation_energy_eV_per_atom": -3.151, "structure_is_by_analogy": true}, {"formula": "B2O3", "space_group": "P3_121", "share_of_atoms": 0.25, "formation_energy_eV_per_atom": -2.544, "structure_is_from": "the Materials Project"}], "energy_above_that_mixture_meV_per_atom": 0}, "measured": ["Measured at an unlisted temperature: a = 12.774 Å, b = 4.586 Å and c = 12.451 Å (Emme et al., Chemistry of Materials, 2005; COD 4000577). That crystal was made under high pressure. The relaxed volume is the same. In the measured cell, the relaxed fractional coordinates put every atom within 0.04 Å of its measured place."], "notes_on_the_results": {"notes": ["The lowest orders that were compared lie within 1 meV per magnetic atom of each other, so in this method the crystal would order only below about 10 K, if at all, unless other pairs of spins couple more strongly.", "Through its 8 O, Yb1 shares edges with 5 Yb and 2 B, and corners with 8 B. Through its 8 O, Yb2 shares a face with 1 Yb, edges with 3 Yb and 3 B, and corners with 7 B. Through its 4 O, each B shares edges with 0 to 3 Yb, and corners with 2 to 8 Yb and 3 to 4 B (B–O–B 115 to 135°).", "The relaxed crystal is itself among the listed phases, one from the Materials Project, and the Materials Project or the COD lists a sample in its space group.", "The magnetic order is undecided, since the lowest states are too close to rank with confidence.", "The band gap is indirect, from Γ to the zone-boundary point k = (0, 0.5, 0). Both edges of the gap belong to the minority spin. The least direct gap within one spin lies at Γ. Here k is in the reciprocal axes of the conventional cell.", "Its band edges weren't searched for again with spin–orbit coupling, so its gap with that may be too wide."]}, "run_times": {"relaxation_and_ground_state": ["The learned potential PET-MAD, first guess at the structure, which DFT may not use (80 atoms): 24 s on 4 vCPUs (AMD EPYC).", "Our DFT code, r²SCAN single point, 14 runs (80 atoms): from 4.5 min (20 k-points, light settings) to 50 min (20 k-points, spin-polarised, light settings) on 4 vCPUs, summing to 4.7 h.", "Our DFT code, r²SCAN single point, 18 runs (80 atoms, spin-polarised): from 2.9 min to 59 min (both of those: 20 k-points, light settings) on 16 vCPUs, summing to 5.7 h.", "Our DFT code, r²SCAN single point, 26 runs (80 atoms, spin-polarised): from 21 s to 24 min (both of those: 20 k-points, light settings) on one H100 GPU, summing to 2.7 h.", "Our DFT code, r²SCAN single point, 9 runs (80 atoms, spin-polarised): from 23 min to 2.9 h (both of those: 20 k-points, light settings) on 32 vCPUs, summing to 8.6 h.", "Our DFT code, r²SCAN relaxation (80 atoms, 24 k-points, spin-polarised, 10 steps): 80 s on one H100 GPU.", "Our DFT code, r²SCAN single point, with its SCF unconverged, 16 runs (80 atoms, 20 k-points, spin-polarised, light settings): 27 to 98 min each on 4 vCPUs, summing to 13 h.", "Our DFT code, r²SCAN single point, with its SCF unconverged, 9 runs (80 atoms, spin-polarised): from 7.8 min (20 k-points, light settings) to 43 min (72 k-points) on 16 vCPUs, summing to 2.7 h.", "Our DFT code, r²SCAN single point, with its SCF unconverged (80 atoms, 20 k-points, spin-polarised, light settings): 36 s on one H100 GPU.", "Our DFT code, r²SCAN single point, 11 runs (spin-polarised, light settings): from 57 s (80 atoms, 20 k-points) to 7.3 min (160 atoms, 8 k-points) on 4 vCPUs, summing to 38 min.", "Our DFT code, r²SCAN single point, 2 runs (spin-polarised): 6 s (160 atoms, 8 k-points, light settings) and 9 s (80 atoms, 72 k-points) on one H100 GPU.", "Our DFT code, r²SCAN single point with band energies (80 atoms, 72 k-points, bands at 67 k-points, spin-polarised): 2.9 min on 16 vCPUs (Intel Xeon).", "Our DFT code, r²SCAN single point with band energies, 2 runs (80 atoms, spin-polarised): 6 s (20 k-points, bands at 20 k-points) and 6 s (72 k-points, bands at 15 k-points) on one H100 GPU.", "Our DFT code, r²SCAN+SOC single point with band energies (80 atoms, 20 k-points, bands at 20 k-points): 3.5 min on 16 vCPUs (AMD EPYC 9R45).", "Together these used 485 vCPU-hours and 2.8 h of an H100."]}}